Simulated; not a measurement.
{"formula": "TeS", "space_group": "P2_12_12_1", "property": "electronic permittivity and Born charges", "method": {"name": "HSE06 perturbation theory, with the ions held, on the structure from r²SCAN+rVV10", "program": "dft", "known_error": "In our tests of HSE06 on 19 crystals without moments, the electronic permittivity was typically 2% from the measured one, and at worst 35% too low."}, "notes": ["The indices and the reflectance, at normal incidence, hold well below the gap and above the vibrations, and the polarisability is by Clausius and Mossotti's relation. A single permittivity is a mean over directions, and the single index and the reflectance follow from the mean electronic permittivity. The principal indices are listed lowest first, and the birefringence is their spread.", "Tensors have x along a and y in the plane of a and b, and a Born tensor is that of the atom at its site's listed position, with a row for each direction of the field. An element's sites are numbered in the structure's order.", "The structure's stability wasn't tested in HSE06.", "The values leave out spin–orbit coupling.", "The remaining notes are on the crystal's structure and ground state.", "Without spin–orbit coupling, a narrow gap in r²SCAN+rVV10 of a compound of Sb, Te, Hg or Tl can be too wide as well as too narrow."], "caution": "Some of these results are doubtful; see the notes after them.", "structure": {"cell": {"a": 6.625, "b": 7.472, "c": 10.434}, "sites": [["Te", "4a", 0.2208, 0.0375, 0.3925], ["Te", "4a", 0.2554, 0.3637, 0.6928], ["S", "4a", 0.0764, 0.5583, 0.552], ["S", "4a", 0.1279, 0.0796, 0.6133]], "relaxed_in": "r²SCAN+rVV10", "starting_structure": "a calculated one from the Alexandria database"}, "values": {"electronic_permittivity": 7.67, "refractive_index": 2.77, "principal_refractive_indices": [2.463, 2.688, 3.117], "birefringence": 0.654, "reflectance_below_the_gap": 0.22, "electronic_polarisability_Å3_per_formula_unit": 10.6, "electronic_permittivity_tensor": [[9.72, 0, 0], [0, 6.07, 0], [0, 0, 7.23]], "born_charges_e": [{"site": "Te1", "mean": 1.89, "tensor": [[4.09, -1.42, 1.03], [-0.61, -0.05, 0.1], [-0.39, 0.49, 1.62]]}, {"site": "Te2", "mean": 0.61, "tensor": [[-0.17, -1.24, 1.09], [-0.6, 1.21, -0.58], [0.23, -0.6, 0.78]]}, {"site": "S1", "mean": -1.58, "tensor": [[-3.15, -0.51, 0.35], [0, -0.84, 0.73], [-0.11, 0.17, -0.75]]}, {"site": "S2", "mean": -0.92, "tensor": [[-0.77, 0.36, -0.14], [-0.07, -0.33, 0.2], [-0.19, -0.11, -1.64]]}]}, "ground_state": {"method": "r²SCAN+rVV10", "program": "dft", "energy_above_hull_meV_per_atom": 95, "magnetic_order": "none"}, "notes_on_the_results": {"notes": ["Where the gap without exact exchange is narrow or closed, as it is here, HSE06's electronic permittivity can be far off.", "The remaining notes are on the crystal's structure and ground state.", "Another structure of this formula, one built by analogy with a form of TeSe, in space group P1, lies 56 meV per atom below the crystal."]}, "run_times": {"this_property": ["HSE06 single point (16 atoms, 24 k-points): 81 s on 16 vCPUs (Intel Xeon).", "HSE06 DFPT permittivity and Born charges with their ground state (16 atoms, 24 k-points, further k-points of its own for the field's response): 5.0 min on 32 vCPUs (Intel Xeon).", "Together these used 3.0 vCPU-hours."]}}